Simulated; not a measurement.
{"formula": "Na2Cr3Cl8", "space_group": "C2/m", "property": "relaxed structure and formation energy", "method": {"name": "r²SCAN+U+rVV10 (U = 1 eV on Cr)", "program": "dft", "known_error": "On oxides and halides with a U in our tests, it missed measured formation enthalpies by 0.03 eV per atom and volumes by 2% on average. Its competing phases and elements may have used any of our builds. Put on one zero, their energies agreed within 0.13 meV per atom in nine of ten, but about one magnetic run in fifty ended in another state."}, "notes": ["A learned potential took the relaxation's first steps, and DFT finished it. No distortion of lower symmetry was looked for, except any that an order of spins or orbitals brings, so the crystal may be unstable against one.", "The hull is built from a list of measured and predicted phases of these elements, in the same method. Most of those were relaxed by a learned potential and then loosely by DFT, which in a few left the potential's cell as it was.", "The energies of the metals with a U, and of O₂, F₂ and Cl₂, each have a shift that is fitted to measured formation enthalpies.", "A label such as Cr1 counts that element's sites, in the structure's order.", "The formation energy is relative to bcc Na, Cr's fitted energy and Cl₂'s fitted energy.", "Its gap is called direct or indirect in the zone of the magnetic cell, which is twice as large as the crystal's primitive cell and folds its bands.", "In our tests on five chlorides and bromides, the gap in r²SCAN with a U was up to 1.5 eV too narrow.", "r²SCAN+U+rVV10 can choose the wrong magnetic order, or give one to a crystal that really has none."], "caution": "Some of these results are doubtful; see the notes after them.", "values": {"formation_energy_eV_per_atom": -1.557, "energy_above_hull_meV_per_atom": 19, "band_gap_eV": 1.57, "gap_is_direct": true, "least_direct_gap_eV": 1.57, "density_g_per_cm3": 2.65, "volume_Å3_per_atom": 23.4, "magnetic_order": "antiferromagnetic", "kind_of_order_is_decided_in_this_method": true, "net_moment_μB_per_formula_unit": 0.0, "dimensions_of_bonding": 3, "is_polar": false, "nearest_neighbours_Å": {"Cr–Cl": 2.39, "Na–Cl": 2.76}, "neighbours": {"Na": "6 Cl at 2.76 to 2.97 Å [NaCl₆ trigonal prism]", "Cr1": "6 Cl (4 at 2.39 and 2 at 2.91 Å) [CrCl₆ octahedron, uneven bonds, angles 86 to 94°]", "Cr2": "6 Cl (2 at 2.40, 2 at 2.44 and 2 at 2.76 Å) [CrCl₆ octahedron, uneven bonds, angles 86 to 93°]", "Cl1": "3 Cr (2 at 2.44 and 1 at 2.91 Å, the nearest two 94° apart) and 1 Na at 2.97 Å", "Cl2": "2 Cr at 2.40 Å (93° apart) and 1 Na at 2.81 Å", "Cl3": "2 Cr at 2.39 and 2.76 Å and 2 Na at 2.76 and 2.79 Å"}, "shortest_distances_of_other_pairs_Å": {"Cr–Cr": 3.47, "Na–Cr": 3.93}, "lowest_mixture_of_other_formulas": [{"formula": "CrCl2", "space_group": "Cmc2_1", "share_of_atoms": 0.692, "formation_energy_eV_per_atom": -1.348, "structure_is_by_analogy": true}, {"formula": "NaCl", "space_group": "Fm-3m", "share_of_atoms": 0.308, "formation_energy_eV_per_atom": -2.091, "structure_is_from": "the Materials Project"}], "energy_above_that_mixture_meV_per_atom": 19}, "structure": {"cell": {"a": 13.322, "b": 7.032, "c": 6.72, "beta": 104.84}, "sites": [["Na", "4i", 0.2644, 0, 0.8429], ["Cr", "2a", 0, 0, 0], ["Cr", "4h", 0, 0.2533, 0.5], ["Cl", "4i", 0.112, 0, 0.4336], ["Cl", "4i", 0.3864, 0, 0.5585], ["Cl", "8j", 0.1081, 0.2379, 0.9095]], "relaxed_in": "r²SCAN+U+rVV10 (U = 1 eV on Cr)", "before_relaxation": {"source": "a calculated one from the Alexandria database", "space_group": "C2/m", "cell": {"a": 13.265, "b": 7.08, "c": 7.108, "beta": 102.67}, "sites": [["Na", "4i", 0.2716, 0, 0.8575], ["Cr", "2a", 0, 0, 0], ["Cr", "4h", 0, 0.2504, 0.5], ["Cl", "4i", 0.1105, 0, 0.4334], ["Cl", "4i", 0.3885, 0, 0.5587], ["Cl", "8j", 0.1062, 0.2345, 0.9019]]}}, "notes_on_the_results": {"notes": ["Through its 6 Cl, Na shares edges with 2 Na and 3 Cr, and corners with 7 Cr. Through its 6 Cl, Cr1 shares edges with 2 Na and 4 Cr, and corners with 6 Na. Through its 6 Cl, Cr2 shares edges with 2 Na and 4 Cr, and corners with 4 Na.", "The CrCl₂ in the mixture lies 2 meV per atom below a measured form, which is in space group Pnnm (COD 2310476).", "Another structure of this formula, one built by analogy with a form of Na₂Mn₃Cl₈, in space group R-3, lies 8 meV per atom above the crystal.", "Occupations of the d shells' natural orbitals, out of 1 for each spin, with U = 1 eV on Cr: Cr1, majority 0.99 × 3, 0.97, 0.28 and minority 0.18, 0.07, 0.06, 0.04 × 2; Cr2, majority 0.99 × 3, 0.98, 0.26 and minority 0.17, 0.09, 0.05, 0.04 × 2.", "The electrons with a U may settle in several states, and this is the lowest that a search found in this cell."]}, "run_times": {"relaxation_and_ground_state": ["The learned potential PET-OMat, first guess at the structure, which DFT may not use (13 atoms): 8 s on 4 vCPUs (Intel Xeon).", "r²SCAN+U+rVV10 single point, 9 runs (13 atoms, spin-polarised): from 16 s (24 k-points, light settings) to 38 s (36 k-points) on 4 vCPUs (Intel Xeon), summing to 3.3 min.", "r²SCAN+U+rVV10 single point, 16 runs (spin-polarised): from 6 s (26 atoms, 15 k-points, light settings) to 67 s (26 atoms, 108 k-points) on 16 vCPUs, summing to 5.2 min.", "r²SCAN+U+rVV10 search for the lowest filling of the orbitals (13 atoms, 8 k-points, spin-polarised, light settings): 45 s on 4 vCPUs (Intel Xeon).", "r²SCAN+U+rVV10 search for the lowest filling of the orbitals (26 atoms, 6 k-points, spin-polarised, light settings): 14 s on 16 vCPUs (Intel Xeon).", "r²SCAN+U+rVV10 relaxation, 3 runs (spin-polarised): from 20 s (13 atoms, 36 k-points, 6 steps) to 2.9 min (26 atoms, 108 k-points, 4 steps) on 16 vCPUs (Intel Xeon), summing to 4.5 min.", "r²SCAN+U+rVV10 single point with band energies, 3 runs (26 atoms, 108 k-points, spin-polarised): from 89 s (bands at 15 k-points) to 2.3 min (bands at 73 k-points) on 16 vCPUs (Intel Xeon), summing to 5.9 min.", "Together these used 4.5 vCPU-hours."]}}